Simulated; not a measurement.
{"material": "A free film of body-centred tetragonal (P4₂/mnm) AlN with (100) faces, 6 layers of cations thick, in a 2×1 cell, at its crystal's own lattice, with 3 × (H2O taken up) on each face of the cell", "series": ["A free film of body-centred tetragonal (P4₂/mnm) AlN with (100) faces, 6 layers of cations thick, in a 2×1 cell, at its crystal's own lattice, with n × (H2O taken up) on each face of the cell. What changes is the number n.", "A free film of body-centred tetragonal (P4₂/mnm) AlN with (100) faces, 6 layers of cations thick, in a 2×1 cell, at its crystal's own lattice, with both faces ended alike. What changes is the ending."], "method": "Plane-wave PAW DFT in VASP 6.6.1, with static nuclei and a 600 eV cutoff, on a neutral periodic film of Al24N24H12O6 with 14 Å of vacuum and a dipole correction. It was cut from the crystal's r²SCAN+rVV10 structure (indexed on a cell of 5.274, 5.274 and 3.097 Å at 90.0°, 90.0° and 90.0°), with a face of 6.194 × 5.274 Å at 90.0°. Energies are on a 2×2 k-mesh that is shifted off Γ. Levels are on a 2×4 one with Γ, which can miss a band's edge, and so are HSE06's energies, as differences from r²SCAN+rVV10's. One-shot HSE06 is HSE06's energy and levels on r²SCAN+rVV10's orbitals, without self-consistency. There is no vibrational energy, substrate or electrode. The learned potential PET-MAD, with an electrostatic term of ours, relaxed 1048 arrangements of a face on 2 cuts of the crystal, with the inside held, and then 58 whole films. With its steps, r²SCAN+rVV10 relaxed 2 structures, and this is the lowest that keeps the phase. The others ended +0.01 eV from it. No larger cell was searched, and no other phase unless the film fell into it. Its cations were cut only as they can be in the face's smallest cell. Every atom was free, with no symmetry. The other functionals' values are single points on that structure and on its crystal's. By our own marks, a film keeps its phase if at most a twentieth of its middle layers' bonds break, as few are new, and as vectors they lie within 0.35 Å of the crystal's on average. A bond that moves by over 1.2 Å counts as broken.", "known_errors": ["r²SCAN+rVV10's adsorption energies of water, with no vibrations, against 10 heats measured on oxides' powders: 39% off on average (our mark is 25%), and 10 are too large in size; the changes between them are 59% off (mark 50%), and 26 of 33 go the right way. This missed our marks.", "r²SCAN+rVV10's adsorption energies of water and ammonia, with no vibrations, against 6 from thermal desorption off single faces of TiO2 and MgO: 24% off on average (our mark is 25%), and 5 are too large in size; the changes between them are 40% off (mark 50%), and 6 of 6 go the right way. This met our marks.", "r²SCAN+rVV10's surface energies with water, against 7 measured on powders: 62% off on average (our mark is 25%), and 0 are too large in size; the changes between them are 92% off (mark 50%), and 13 of 17 go the right way. This missed our marks.", "The crystals' ionisation energies in HSE06, one-shot or self-consistent, against 9 from photoemission on oxides and GaN: 7% off on average (our mark is 10%), and 3 are too large in size; the changes between them are 71% off (mark 50%), and 24 of 27 go the right way. This missed our marks.", "A search with twice the effort, from another seed, found a lower form, by over 0.02 J/m², in 3 of 34 films with an ending or moved ions that keep their phase. The largest gain was 0.09 J/m², or 8% of their mean surface energy.", "The records give the forms so found, but a film with no such start may have missed as much.", "With hydrogen on the faces, the levels depend on which of several nearly tied arrangements is lowest. In 33 of our first 94 watered films with several forms, those within 0.1 eV of each other differed by over 0.5 eV in the vacuum's step, and by up to 1.9 eV, or 30% of an ionisation energy.", "In PBEsol, Quantum ESPRESSO's energies for each area differ from VASP's by 1.1% on average, in 82 of our bare films.", "On average over the 39 of our bare AlN films that had both, one-shot HSE06 differs from self-consistent HSE06 by 0.2% in the energy for each area, +0.12 eV (+1.9%) in the ionisation energy and +0.01 eV (+0.3%) in the gap."], "thickness_at_the_crystal's_density_nm": 1.58, "r²SCAN+rVV10_phase": "Of the 48 bonds that its middle has as cut, it has broken 0, and it has made 0 new. As vectors they lie 0.02 Å from the crystal's. The coordination there is 4.0. So it keeps its phase.", "energies": {"about": "The film's energy over that of its crystal and the gases, for the area of its two faces, so it's their mean. The cell takes up 6 H2O, as free molecules at 0 K.", "surface_energy_J_per_m2": {"r²SCAN+rVV10": -1.87, "r²SCAN": -1.877, "PBEsol": -1.72, "LDA": -2.112, "one-shot HSE06": -1.617}, "the_compound's_usual_phase": "wurtzite (P6₃mc)", "the_film's_energy_over_that_phase's_crystal_and_the_gases_meV_per_cation": {"r²SCAN+rVV10": -246.1, "r²SCAN": -255.3, "PBEsol": -215.4, "LDA": -277.7, "one-shot HSE06": -208.0}, "its_own_crystal's_part_of_that_meV_per_cation": {"r²SCAN+rVV10": 71.5, "r²SCAN": 63.7, "PBEsol": 76.8, "LDA": 81.2, "one-shot HSE06": 66.6}, "coverage": "9.18 × (H2O taken up) per nm²", "energy_of_the_change_from_the_bare_film_eV": {"for": "each (H2O taken up)", "r²SCAN+rVV10": -2.587, "r²SCAN": -2.472, "PBEsol": -2.321, "LDA": -2.646, "one-shot HSE06": -2.233, "methods_agree_on_the_sign": "yes"}}, "r²SCAN+rVV10_stress": {"about": "The film's stress beyond its crystal's, as the mean of its two faces. It's positive where a face would shrink, and x is along the cell's first axis.", "surface_stress_N_per_m": {"xx": 0.26, "yy": 0.7, "xy": 0.09}}, "levels_eV": {"the_top's_vacuum_over_the_bottom's": {"r²SCAN+rVV10": 0.0, "r²SCAN": 0.0, "PBEsol": 0.0, "LDA": 0.0}, "about_the_edges": "Against the vacuum beside each face. The film's own edges are its last filled and first empty levels, wherever in the film they lie. The crystal's edges are those of the bulk, placed by the mean potential at the middle layers' cations, so they leave out surface states and confinement.", "the_film's_own_edges": {"r²SCAN+rVV10": {"top": {"ionisation_energy": 5.59, "electron_affinity": 1.41}, "bottom": {"ionisation_energy": 5.59, "electron_affinity": 1.41}, "gap": 4.18}, "one-shot HSE06": {"top": {"ionisation_energy": 6.2, "electron_affinity": 1.23}, "bottom": {"ionisation_energy": 6.2, "electron_affinity": 1.24}, "gap": 4.97}}, "the_crystal's_edges": {"r²SCAN+rVV10": {"top": {"ionisation_energy": 5.49, "electron_affinity": 0.98}, "bottom": {"ionisation_energy": 5.49, "electron_affinity": 0.98}, "gap": 4.5}, "one-shot HSE06": {"top": {"ionisation_energy": 6.05, "electron_affinity": 0.85}, "bottom": {"ionisation_energy": 6.05, "electron_affinity": 0.85}, "gap": 5.2}}, "change_in_the_crystal's_ionisation_energy_from_the_bare_film_as_the_faces'_mean": {"r²SCAN+rVV10": -0.73, "one-shot HSE06": -0.74, "methods_agree_on_the_sign": "yes"}}, "r²SCAN+rVV10_structure": {"about": "Coordinations are Hoppe's effective ones, with their weighted bond lengths. An anion's charge is Bader's, with its hydrogens'. A face's anions are those down to 1.2 Å under its outer layer of cations.", "space_group_within_0.05_A": "P-1", "its_cut_leaves_two_like_faces": true, "the_crystal": {"coordination": 4.0, "bond_A": 1.882, "bader_charge_e": 2.42, "anions": ["8 N on 4 cations at 1.88 Å, -2.42 e"]}, "layers_of_cations_from_the_top": {"coordination": [4.2, 4.0, 4.0, 4.0, 4.0, 4.2], "bond_A": [1.858, 1.882, 1.882, 1.882, 1.882, 1.858], "bader_charge_e": [2.45, 2.42, 2.42, 2.42, 2.42, 2.45]}, "spacings_between_them_A": [2.648, 2.629, 2.634, 2.629, 2.648], "their_changes_from_the_crystal's_percent": [0.4, -0.3, -0.1, -0.3, 0.4], "each_face's_anions_and_any_foreign_ones_inside": {"top": ["2 N on 4 cations at 1.89 Å, -2.40 e", "1 NH2 on 1 cation at 1.84 Å, -0.79 e", "1 NH3 on 1 cation at 2.12 Å, -0.01 e", "2 O on 3 cations at 1.82 Å, -1.70 e", "1 OH on 1 cation at 1.76 Å, -0.84 e"], "bottom": ["2 N on 4 cations at 1.89 Å, -2.40 e", "1 NH2 on 1 cation at 1.84 Å, -0.79 e", "1 NH3 on 1 cation at 2.12 Å, -0.01 e", "2 O on 3 cations at 1.82 Å, -1.70 e", "1 OH on 1 cation at 1.76 Å, -0.84 e"]}, "cell_A": [[6.194, 0.0, 0.0], [0.0, 5.274, 0.0], [0.0, 0.0, 32.9]], "fractional_positions": {"H": "0.3402 0.8422 0.7865; 0.1437 0.6434 0.7804; 0.8782 0.8503 0.7766; 0.3677 0.3196 0.7710; 0.5977 0.4738 0.7682; 0.5945 0.1580 0.7678; 0.4049 0.8428 0.2323; 0.4015 0.5269 0.2319; 0.6316 0.6810 0.2291; 0.1211 0.1504 0.2234; 0.8556 0.3577 0.2197; 0.6593 0.1589 0.2135", "N": "0.2098 0.8040 0.7688; 0.5156 0.3174 0.7578; 0.4967 0.6852 0.6910; 0.9983 0.6684 0.6898; 0.4994 0.3167 0.6323; 0.0006 0.3204 0.6274; 0.7473 0.8170 0.6101; 0.2506 0.8173 0.6100; 0.7481 0.1839 0.5503; 0.2508 0.1838 0.5501; 0.4992 0.6836 0.5299; 0.9991 0.6846 0.5298; 0.9994 0.3158 0.4703; 0.4993 0.3168 0.4702; 0.7477 0.8165 0.4499; 0.2503 0.8164 0.4498; 0.7481 0.1831 0.3901; 0.2514 0.1834 0.3899; 0.9982 0.6801 0.3726; 0.4993 0.6837 0.3678; 0.0006 0.3321 0.3102; 0.5023 0.3153 0.3091; 0.4836 0.6833 0.2423; 0.7895 0.1969 0.2312", "O": "0.7382 0.8115 0.7648; 0.2399 0.1549 0.7000; 0.7623 0.1540 0.6984; 0.2367 0.8464 0.3017; 0.7591 0.8456 0.3000; 0.2611 0.1892 0.2353", "Al": "0.2427 0.8182 0.7132; 0.7513 0.8197 0.7114; 0.5006 0.3215 0.6935; 0.0017 0.3140 0.6837; 0.4983 0.6747 0.6328; 0.9994 0.6785 0.6307; 0.7452 0.1785 0.6084; 0.2545 0.1785 0.6081; 0.7486 0.8230 0.5519; 0.2497 0.8229 0.5518; 0.9994 0.3228 0.5285; 0.4995 0.3226 0.5280; 0.4990 0.6778 0.4720; 0.9991 0.6776 0.4716; 0.7489 0.1775 0.4482; 0.2499 0.1774 0.4481; 0.7442 0.8219 0.3919; 0.2534 0.8219 0.3917; 0.9994 0.3219 0.3694; 0.5005 0.3257 0.3673; 0.9973 0.6865 0.3163; 0.4984 0.6790 0.3065; 0.2477 0.1808 0.2887; 0.7563 0.1823 0.2868"}}, "run_times": ["a crystal's r²SCAN+rVV10 relaxation in VASP, with steps from PET-MAD (8 atoms): 309 s on 16 vCPUs (AMD EPYC).", "a search of the faces with the learned potential PET-MAD, 7 runs (24 to 66 atoms): 90 to 691 s each on 16 vCPUs (AMD EPYC, Intel Xeon).", "a film's r²SCAN+rVV10 relaxation in VASP, with steps from PET-MAD (24 atoms): 373 s on 16 vCPUs (Intel Xeon).", "a film's r²SCAN+rVV10 relaxation in VASP, with steps from PET-MAD, 2 runs (66 atoms): 326 to 457 s each on 32 vCPUs (AMD EPYC, Intel Xeon).", "relaxations with the learned potential PET-MAD, 3 runs (24 to 66 atoms): 21 to 44 s each on 8 vCPUs (AMD EPYC, Intel Xeon).", "a film's single points in VASP, in r²SCAN+rVV10, r²SCAN, PBEsol and the LDA, with Bader's charges by critic2 (66 atoms): 563 s on 32 vCPUs (AMD EPYC).", "a film's one-shot HSE06 single point in VASP, after one in r²SCAN+rVV10, 2 runs (24 to 66 atoms): 147 to 709 s each on 16 vCPUs (AMD EPYC).", "a crystal's single points in VASP, in r²SCAN+rVV10, r²SCAN, PBEsol and the LDA, with Bader's charges by critic2, 3 runs (4 to 16 atoms): 163 to 229 s each on 8 vCPUs (AMD EPYC).", "a crystal's one-shot HSE06 single point in VASP, after one in r²SCAN+rVV10, 2 runs (8 to 16 atoms): 72 to 77 s each on 16 vCPUs (Intel Xeon).", "a crystal's single points in VASP, in r²SCAN+rVV10, r²SCAN, PBEsol and the LDA, with Bader's charges by critic2 (8 atoms): 190 s on 16 vCPUs (AMD EPYC).", "a crystal's r²SCAN+rVV10 relaxation in VASP, with steps from PET-MAD (4 atoms): 162 s on 8 vCPUs (AMD EPYC).", "a crystal's one-shot HSE06 single point in VASP, after one in r²SCAN+rVV10, 2 runs (4 to 8 atoms): 73 to 108 s each on 8 vCPUs (AMD EPYC).", "a film's single points in VASP, in r²SCAN+rVV10, r²SCAN, PBEsol and the LDA, with Bader's charges by critic2 (24 atoms): 216 s on 16 vCPUs (AMD EPYC).", "a film's HSE06 single point in VASP, after one in r²SCAN+rVV10 (24 atoms): 847 s on 32 vCPUs (AMD EPYC).", "a crystal's HSE06 single point in VASP, after one in r²SCAN+rVV10 (8 atoms): 213 s on 32 vCPUs (AMD EPYC).", "a molecule's r²SCAN+rVV10 relaxation in VASP, and its single points in the other functionals (3 atoms): 457 s on 16 vCPUs (AMD EPYC)."]}